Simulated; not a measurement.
{"formula": "Zn3AsIBr2", "space_group": "Pm", "property": "relaxed structure and formation energy", "method": {"name": "r²SCAN+rVV10", "program": "dft"}, "notes": ["A learned potential took the relaxation's first steps, and DFT finished it. No distortion of lower symmetry was looked for, except any that an order of spins or orbitals brings, so the crystal may be unstable against one.", "The values with spin–orbit coupling rest on a further run, with no atom moved. All the others leave it out.", "The hull is built from a list of measured and predicted phases of these elements, in the same method. Most of those were relaxed by a learned potential and then loosely by DFT, which in a few left the potential's cell as it was.", "A label such as Zn1 counts that element's sites, in the structure's order.", "Our list of phases has no other structure of this formula, so none was compared.", "The gap in r²SCAN+rVV10 is typically 20 to 30% too narrow, by our tests."], "structure": {"cell": {"a": 6.635, "b": 4.129, "c": 7.236, "beta": 90.05}, "sites": [["Zn", "1a", 0, 0, 0], ["Zn", "1a", 0.4872, 0, 0.7344], ["Zn", "1b", 0.0276, 0.5, 0.5764], ["As", "1a", 0.134, 0, 0.6991], ["I", "1b", 0.1361, 0.5, 0.2074], ["Br", "1a", 0.6354, 0, 0.0416], ["Br", "1b", 0.6375, 0.5, 0.5654]], "relaxed_in": "r²SCAN+rVV10", "before_relaxation": {"source": "a calculated one, made by putting other elements into a structure from the Materials Project or the Crystallography Open Database and relaxing it with the learned potential PET-OMat", "space_group": "Pm", "cell": {"a": 6.799, "b": 4.234, "c": 7.444, "beta": 90.09}, "sites": [["Zn", "1a", 0, 0, 0], ["Zn", "1a", 0.4853, 0, 0.7389], ["Zn", "1b", 0.0295, 0.5, 0.5825], ["As", "1a", 0.1345, 0, 0.7023], ["I", "1b", 0.123, 0.5, 0.2109], ["Br", "1a", 0.6376, 0, 0.0378], ["Br", "1b", 0.6396, 0.5, 0.5768]]}}, "values": {"formation_energy_eV_per_atom": -0.651, "energy_above_hull_meV_per_atom": 2, "cohesive_energy_eV_per_atom": 2.44, "band_gap_eV": 1.85, "gap_is_direct": true, "least_direct_gap_eV": 1.85, "density_g_per_cm3": 4.67, "volume_Å3_per_atom": 28.32, "magnetic_order": "none", "formation_energy_with_spin_orbit_eV_per_atom": -0.645, "band_gap_with_spin_orbit_eV": 1.81, "least_direct_gap_with_spin_orbit_eV": 1.81, "dimensions_of_bonding": 3, "is_polar": true, "nearest_neighbours_Å": {"Zn–As": 2.35, "Zn–Br": 2.43, "Zn–I": 2.71}, "neighbours": {"Zn1": "1 As at 2.35 Å, 1 Br at 2.44 Å and 2 I at 2.71 Å [ZnAsBrI₂ tetrahedron, angles 99 to 119°]", "Zn2": "1 As at 2.36 Å and 3 Br (1 at 2.43 and 2 at 2.60 Å) [ZnAsBr₃ tetrahedron, angles 105 to 120°]", "Zn3": "2 As at 2.36 Å, 1 Br at 2.59 Å and 1 I at 2.77 Å [ZnAs₂BrI tetrahedron, angles 103 to 122°]", "As": "4 Zn (1 at 2.35 and 3 at 2.36 Å)", "I": "3 Zn (2 at 2.71 and 1 at 2.77 Å)", "Br1": "2 Zn at 2.43 and 2.44 Å (107° apart)", "Br2": "3 Zn (1 at 2.59 and 2 at 2.60 Å)"}, "shortest_distances_of_other_pairs_Å": {"Zn–Zn": 3.7}, "lowest_mixture_of_other_formulas": [{"formula": "Zn3AsBr3", "space_group": "Pm", "share_of_atoms": 0.667, "formation_energy_eV_per_atom": -0.722, "structure_is_by_analogy": true}, {"formula": "Zn3AsI3", "space_group": "Pm", "share_of_atoms": 0.333, "formation_energy_eV_per_atom": -0.516, "structure_is_by_analogy": true}], "energy_above_that_mixture_meV_per_atom": 2}, "notes_on_the_results": {"notes": ["Through its 1 As, 2 I and 1 Br, Zn1 shares corners with 8 Zn (Zn–As/Br/I–Zn 99 to 117°). Through its 1 As and 3 Br, Zn2 shares corners with 8 Zn (Zn–As/Br–Zn 105 to 112°). Through its 2 As, 1 I and 1 Br, Zn3 shares corners with 10 Zn (Zn–As/Br/I–Zn 104 to 122°).", "The formation energy is relative to hcp Zn, grey As, solid I₂ and solid Br₂.", "No moments survive from a start with parallel spins.", "The band gap is direct, at Γ."], "on_the_method": {"known_error": "On compounds with a large volume per atom in our tests, it missed measured formation enthalpies by 0.06 eV per atom and volumes by 1.7% on average. Its competing phases and elements may have used any of our builds. Put on one zero, their energies agreed within 0.13 meV per atom in nine of ten, but about one magnetic run in fifty ended in another state."}}, "run_times": {"relaxation_and_ground_state": ["The learned potential PET-MAD, first guess at the structure, which DFT may not use (7 atoms): 16 s on 4 vCPUs (AMD EPYC).", "r²SCAN+rVV10 single point, 3 runs (7 atoms): from 10 s (32 k-points) to 19 s (192 k-points) on 4 vCPUs (Intel Xeon), summing to 43 s.", "r²SCAN+rVV10 relaxation (7 atoms, 48 k-points, 6 steps): 27 s on 4 vCPUs (Intel Xeon).", "r²SCAN+rVV10 single point with band energies (7 atoms, 48 k-points, bands at 100 k-points): 6 s on 16 vCPUs (AMD EPYC).", "r²SCAN+rVV10 single point with band energies (7 atoms, 48 k-points, bands at 5 k-points): 6 s on 4 vCPUs (Intel Xeon).", "r²SCAN+rVV10+SOC single point with band energies (7 atoms, 32 k-points, bands at 11 k-points): 11 s on 16 vCPUs (Intel Xeon).", "Together these used 11 vCPU-minutes."]}}